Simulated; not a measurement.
{"formula": "Ni5RhSe8", "space_group": "F-43m", "property": "magnetic ground state among collinear orders", "method": {"name": "r²SCAN", "program": "dft", "known_error": "On metals of V to Ni other than oxides and halides in our tests, it told rightly whether a magnet has a net moment or is an antiferromagnet in 82 of 96, made strong magnets' net moments 14% too large on average, and gave moments to 13 of 22 that have no magnetic order. Its competing phases and elements may have used any of our builds. Put on one zero, their energies agreed within 0.13 meV per atom in nine of ten, but about one magnetic run in fifty ended in another state."}, "notes": ["The moments are spins alone, and a site's is that within a sphere whose radius is about 0.4 of its atom's shortest bond.", "A label such as Ni1 counts that element's sites, in the structure's order.", "The polarisation is averaged over about 0.1 eV.", "Moments that are too large can reverse the polarisation's sign, as they do in iron.", "In our tests r²SCAN made most magnetic metals' net moments too large, a few by over half. A weak moment can be several times too large, and even a large one may not be real."], "caution": "Some of these results are doubtful; see the notes after them.", "values": {"magnetic_order": "ferrimagnetic", "kind_of_order_is_decided_in_this_method": false, "net_moment_μB_per_formula_unit": 0.51, "magnetisation_T": 0.024, "site_moments_μB": {"Ni1": -0.24, "Ni2": 0.27, "Rh": -0.2}, "spin_polarisation_at_fermi_level_percent": 26, "list_of_orders": [{"order": "the ground state's order (spins opposed in all of the Ni1–Ni2 pairs at 4.14 Å)", "energy_meV_per_magnetic_atom": 0}, {"order": "no moments", "energy_meV_per_magnetic_atom": 2.4}]}, "structure": {"cell": {"a": 10.002}, "sites": [["Ni", "4a", 0, 0, 0], ["Ni", "16e", 0.6255, 0.6255, 0.6255], ["Rh", "4c", 0.25, 0.25, 0.25], ["Se", "16e", 0.3863, 0.3863, 0.3863], ["Se", "16e", 0.8667, 0.8667, 0.8667]], "relaxed_in": "r²SCAN", "starting_structure": "a calculated one from the Alexandria database"}, "ground_state": {"method": "r²SCAN", "program": "dft", "energy_above_hull_meV_per_atom": 36}, "notes_on_the_results": {"notes": ["By their coarse meshes of k-points, the list's energies can be several meV off.", "The magnetic order is undecided, since the lowest states are too close to rank with confidence. One of them has no moments, and the values are for another. Spins are parallel out to 3.55 Å, and opposed in all of the Ni1–Ni2 pairs at 4.14 Å and in all of the Ni2–Rh pairs at 4.15 Å. DFT often gives a metal weak moments that the real one lacks, so this one's may not be real.", "This is the lowest state found from 11 collinear starts. The list's distances and energies, per Ni or Rh atom, are from rougher runs with fewer k-points, on the structure relaxed from parallel spins. Some spins of a parallel start turned over by themselves, so there is no relaxed parallel state to compare with."]}}